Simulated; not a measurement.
{"material": "amorphous La₀.₈Si₀.₂O₀.₉₇N₀.₄₂ on Si", "family": "amorphous insulators on silicon, germanium and other cubic channels", "design": {"channel": "Si", "host": "La", "guest": "Si", "share": 0.2, "nitrogen": 0.3}, "what": "one periodic stack of amorphous La₀.₈Si₀.₂O₀.₉₇N₀.₄₂ and Si(001), with two interfaces", "formula": "La37N23O55Si97", "method": "A stack is periodic, with two abrupt interfaces on Si(001), and has no native oxide, interlayer, hydrogen or fixed charge. The insulator has just enough extra anions to take the electrons of the faces' cut bonds. The insulator was melted and quenched between the faces by the learned potential PET-MAD, with every mass set to 25 u, under restraints that keep the channel whole, its back bonds free of anions, the anions apart and the film unpolarised. Then r²SCAN relaxed it for up to about eight steps at one k-point, with the channel's inner planes held, and lined up the two sides by the potentials at their atoms. The insulator's edges are medians over 6 cells of the glass alone, which PET-MAD quenched and r²SCAN relaxed. They are from PBE0 with 1/ε∞ of exact exchange, in one snapshot of PET-MAD's zero-point and 300 K vibrations. The channel's edges are HSE06's at r²SCAN's lattice, with the valence edge raised as spin–orbit coupling raises r²SCAN's. The code is our DFT code, but for the channel's lattice and spin–orbit shift and the glass's ε∞, which are VASP's.", "check_against_measurements": {"summary": "This method failed its check, against internal photoemission from one group on 12 channels and photoemission from seven groups on silicon. Between channels, a change in the insulator's conduction edge over the channel's valence edge was 0.68 eV off (root mean square), where 0.5 was allowed and predicting no change gives 0.70. A change of insulator was 0.69 eV off for electrons, against 0.64, and 0.87 for holes, against 0.92. Without silica, both were about twice as far off as predicting no change. Against internal photoemission, the conduction edges of insulators other than silica lay 0.5 eV too low on silicon, on average, and 0.5 eV too high on germanium. Barriers for holes were 0.7 eV too high on average, and Al₂O₃'s and HfO₂'s on silicon 0.9 to 2.3 eV too high. Nine of the alloy channels weren't compared, SiGe among them. The channel's gap, which the barrier for electrons subtracts, is unchecked, as are the density, the permittivity and the bonds.", "properties": {}}, "caveats": ["The potential feels no long-range field, and it sets where the ions near the interface end up, and so the interface's dipole. Melting eight pairs again in r²SCAN moved their mean barriers by up to 0.7 eV, and the standard errors leave that out.", "A stack has a gap if r²SCAN gives it over 0.3 eV at its one k-point. The others are averaged in, and the mean is unsound if they are the majority.", "By our own rule, a cell is partly crystallised if its cations' strongest Bragg peak is over half a perfect crystal's. Glassy ones have 0.15 to 0.4 of it, and some lie between.", "The hybrid's gaps of these glasses can miss those of real films by about 2 eV either way. Silica's is 9.9 eV against a measured 8.9 (Afanas'ev and Stesmans, 2000)."], "against_photoemission": "This very pair wasn't compared. In the check's AlLaO₃ on Si, the insulator's conduction edge over the channel's valence edge is within 0.1 eV of one group's measured value, and the barrier for holes is 0.36 eV above what follows from that group's gap of the insulator. In the check's LaLuO₃ on Si, the insulator's conduction edge over the channel's valence edge is 0.12 eV below one group's measured value, and the barrier for holes is 0.21 eV above what follows from that group's gap of the insulator. In the check's LaScO₃ on Si, the insulator's conduction edge over the channel's valence edge is 0.18 eV below one group's measured value, and the barrier for holes is within 0.1 eV of what follows from that group's gap of the insulator. Nitrogen moves the valence edge, and this design may miss by another amount.", "this_stack": {"electron_barrier_ev": null, "hole_barrier_ev": null, "r2scan_gap_at_one_k_point_ev": 0.139}, "mean_of_all_stacks": {"electron_barrier_ev": null, "hole_barrier_ev": null, "percent_with_a_gap": 30.0}, "partly_crystallised": false, "strongest_bragg_peak_of_the_cations": 0.332, "mean_atom_of_the_channel_faces": {"bonds_to_insulator_anions": 1.938, "bonds_to_insulator_cations": 0.0, "bonds_along_the_face": 0.0, "share_with_under_four_bonds": 0.062}, "largest_force_left_ev_angstrom": 0.231, "quench_ps": 13.8, "structure_from_learned_potential": {"lattice_angstrom": [[10.88, 0.0, 0.0], [0.0, 10.88, 0.0], [0.0, 0.0, 32.447]], "sites_fractional": [["Si", 0.0343, 0.0245, 0.421], ["Si", 0.2407, 0.2351, 0.4275], ["Si", 0.9846, 0.4764, 0.4185], ["Si", 0.2718, 0.7821, 0.4204], ["Si", 0.49, 0.976, 0.424], ["Si", 0.7715, 0.2797, 0.4175], ["Si", 0.5402, 0.5135, 0.4204], ["Si", 0.7381, 0.7358, 0.416], ["Si", 0.131, 0.3671, 0.3801], ["Si", 0.3818, 0.1277, 0.3836], ["Si", 0.1336, 0.8839, 0.3766], ["Si", 0.3783, 0.6227, 0.3826], ["Si", 0.6332, 0.3798, 0.3739], ["Si", 0.8801, 0.1256, 0.3809], ["Si", 0.6257, 0.8775, 0.3772], ["Si", 0.8826, 0.6247, 0.3771], ["Si", 0.002, 0.25, 0.3364], ["Si", 0.2588, 0.0087, 0.336], ["Si", 0.0048, 0.7546, 0.3361], ["Si", 0.2518, 0.4998, 0.3381], ["Si", 0.5, 0.2497, 0.337], ["Si", 0.7531, 0.0033, 0.3367], ["Si", 0.4991, 0.748, 0.3367], ["Si", 0.7561, 0.5058, 0.3335], ["Si", 0.125, 0.125, 0.2934], ["Si", 0.375, 0.375, 0.2934], ["Si", 0.125, 0.625, 0.2934], ["Si", 0.375, 0.875, 0.2934], ["Si", 0.625, 0.125, 0.2934], ["Si", 0.875, 0.375, 0.2934], ["Si", 0.625, 0.625, 0.2934], ["Si", 0.875, 0.875, 0.2934], ["Si", 0.0, 0.0, 0.2515], ["Si", 0.25, 0.25, 0.2515], ["Si", 0.0, 0.5, 0.2515], ["Si", 0.25, 0.75, 0.2515], ["Si", 0.5, 0.0, 0.2515], ["Si", 0.75, 0.25, 0.2515], ["Si", 0.5, 0.5, 0.2515], ["Si", 0.75, 0.75, 0.2515], ["Si", 0.125, 0.375, 0.2096], ["Si", 0.375, 0.125, 0.2096], ["Si", 0.125, 0.875, 0.2096], ["Si", 0.375, 0.625, 0.2096], ["Si", 0.625, 0.375, 0.2096], ["Si", 0.875, 0.125, 0.2096], ["Si", 0.625, 0.875, 0.2096], ["Si", 0.875, 0.625, 0.2096], ["Si", 0.0, 0.25, 0.1677], ["Si", 0.25, 0.0, 0.1677], ["Si", 0.0, 0.75, 0.1677], ["Si", 0.25, 0.5, 0.1677], ["Si", 0.5, 0.25, 0.1677], ["Si", 0.75, 0.0, 0.1677], ["Si", 0.5, 0.75, 0.1677], ["Si", 0.75, 0.5, 0.1677], ["Si", 0.125, 0.125, 0.1257], ["Si", 0.375, 0.375, 0.1257], ["Si", 0.125, 0.625, 0.1257], ["Si", 0.375, 0.875, 0.1257], ["Si", 0.625, 0.125, 0.1257], ["Si", 0.875, 0.375, 0.1257], ["Si", 0.625, 0.625, 0.1257], ["Si", 0.875, 0.875, 0.1257], ["Si", 0.9997, 0.002, 0.0844], ["Si", 0.2483, 0.2465, 0.0829], ["Si", 0.997, 0.5022, 0.082], ["Si", 0.2483, 0.7503, 0.0842], ["Si", 0.5018, 0.0006, 0.0839], ["Si", 0.7457, 0.2512, 0.085], ["Si", 0.4995, 0.5026, 0.0853], ["Si", 0.7518, 0.7477, 0.0822], ["Si", 0.1172, 0.3681, 0.0416], ["Si", 0.3761, 0.1206, 0.0407], ["Si", 0.1213, 0.8741, 0.0428], ["Si", 0.379, 0.6287, 0.0435], ["Si", 0.6237, 0.3799, 0.0438], ["Si", 0.8647, 0.121, 0.0449], ["Si", 0.6253, 0.8759, 0.0424], ["Si", 0.8761, 0.6275, 0.0364], ["Si", 0.9596, 0.2609, 0.002], ["Si", 0.2691, 0.9688, 0.0006], ["Si", 0.9859, 0.7786, 0.9957], ["Si", 0.2678, 0.481, 0.006], ["Si", 0.4789, 0.2778, 0.0028], ["Si", 0.7644, 0.9856, 0.9984], ["Si", 0.4924, 0.7612, 0.9996], ["Si", 0.7584, 0.4809, 0.9981], ["Si", 0.3271, 0.2898, 0.6757], ["La", 0.4265, 0.9227, 0.5318], ["O", 0.554, 0.9994, 0.4689], ["N", 0.181, 0.347, 0.6696], ["La", 0.0647, 0.3987, 0.9245], ["La", 0.2776, 0.0178, 0.6267], ["O", 0.3186, 0.1551, 0.5384], ["N", 0.3692, 0.8468, 0.6643], ["N", 0.3256, 0.1572, 0.7045], ["O", 0.1341, 0.6116, 0.5329], ["N", 0.229, 0.6295, 0.7512], ["La", 0.1641, 0.7037, 0.5934], ["O", 0.2045, 0.7406, 0.4623], ["La", 0.1773, 0.5007, 0.8074], ["La", 0.598, 0.0623, 0.8305], ["N", 0.9456, 0.7206, 0.8015], ["O", 0.7205, 0.4124, 0.519], ["O", 0.3729, 0.2518, 0.6285], ["Si", 0.8831, 0.6025, 0.7749], ["N", 0.8733, 0.8805, 0.9827], ["La", 0.735, 0.12, 0.7343], ["O", 0.4669, 0.5609, 0.9105], ["N", 0.861, 0.3712, 0.9835], ["O", 0.3667, 0.3739, 0.9928], ["O", 0.1374, 0.1232, 0.4406], ["La", 0.3535, 0.6342, 0.685], ["O", 0.5501, 0.8981, 0.8829], ["La", 0.7159, 0.8181, 0.9243], ["La", 0.5636, 0.7306, 0.8261], ["La", 0.5722, 0.8342, 0.6322], ["La", 0.113, 0.0428, 0.5268], ["O", 0.9797, 0.9632, 0.4632], ["O", 0.2165, 0.5294, 0.9623], ["N", 0.5319, 0.4525, 0.4681], ["O", 0.8759, 0.3788, 0.4324], ["N", 0.2916, 0.3032, 0.4707], ["O", 0.9063, 0.63, 0.7254], ["La", 0.1844, 0.3412, 0.5953], ["La", 0.4279, 0.9657, 0.7232], ["La", 0.0658, 0.8233, 0.72], ["N", 0.6976, 0.0409, 0.9545], ["N", 0.4898, 0.004, 0.5933], ["O", 0.0701, 0.7589, 0.9539], ["La", 0.7676, 0.9879, 0.4888], ["Si", 0.3133, 0.738, 0.7745], ["La", 0.3864, 0.349, 0.8888], ["N", 0.6223, 0.3045, 0.7621], ["N", 0.134, 0.5683, 0.8807], ["O", 0.086, 0.9859, 0.6694], ["O", 0.1777, 0.2916, 0.8822], ["Si", 0.7921, 0.2709, 0.6521], ["N", 0.8025, 0.1601, 0.8111], ["O", 0.7007, 0.2396, 0.4612], ["O", 0.8948, 0.3491, 0.8834], ["La", 0.5596, 0.2017, 0.5956], ["Si", 0.6211, 0.3427, 0.4899], ["N", 0.3548, 0.4095, 0.5452], ["O", 0.7279, 0.5889, 0.7767], ["La", 0.475, 0.0347, 0.9353], ["O", 0.3233, 0.7526, 0.8257], ["N", 0.663, 0.8916, 0.7934], ["O", 0.2352, 0.0152, 0.9544], ["O", 0.4558, 0.7384, 0.7572], ["Si", 0.615, 0.5307, 0.9072], ["La", 0.3933, 0.2874, 0.7681], ["O", 0.418, 0.3962, 0.6975], ["La", 0.0198, 0.2299, 0.8294], ["La", 0.8279, 0.4664, 0.5815], ["La", 0.2685, 0.5343, 0.4847], ["La", 0.1041, 0.1692, 0.7197], ["O", 0.8874, 0.1946, 0.6833], ["O", 0.4235, 0.6529, 0.5346], ["O", 0.5262, 0.2511, 0.5161], ["O", 0.0907, 0.1385, 0.5895], ["O", 0.2552, 0.873, 0.76], ["O", 0.3805, 0.4247, 0.8248], ["La", 0.266, 0.6779, 0.9146], ["La", 0.0204, 0.9822, 0.9268], ["O", 0.6249, 0.951, 0.6935], ["Si", 0.3706, 0.2785, 0.5152], ["O", 0.5834, 0.6536, 0.6827], ["O", 0.9918, 0.1895, 0.9586], ["O", 0.4536, 0.1486, 0.879], ["O", 0.6672, 0.8474, 0.5411], ["La", 0.8975, 0.9365, 0.8124], ["N", 0.6965, 0.6311, 0.8795], ["N", 0.7935, 0.2256, 0.6029], ["O", 0.3768, 0.8644, 0.9879], ["O", 0.8733, 0.9244, 0.7333], ["O", 0.3365, 0.5712, 0.6078], ["O", 0.0417, 0.5349, 0.4598], ["O", 0.1251, 0.6784, 0.6656], ["O", 0.7851, 0.7829, 0.4617], ["La", 0.9236, 0.038, 0.6203], ["O", 0.6319, 0.6352, 0.4312], ["O", 0.0734, 0.038, 0.8616], ["O", 0.621, 0.3881, 0.8878], ["N", 0.9066, 0.93, 0.5448], ["O", 0.5274, 0.2434, 0.9572], ["O", 0.6818, 0.5147, 0.9549], ["La", 0.2408, 0.9949, 0.8198], ["O", 0.0272, 0.4851, 0.6076], ["La", 0.7145, 0.7834, 0.7295], ["La", 0.6319, 0.4491, 0.7063], ["La", 0.9283, 0.6505, 0.8691], ["Si", 0.8079, 0.8187, 0.5641], ["O", 0.6547, 0.248, 0.6722], ["La", 0.7314, 0.3797, 0.8178], ["Si", 0.4266, 0.5348, 0.5686], ["O", 0.8147, 0.421, 0.6587], ["O", 0.4184, 0.0778, 0.7909], ["O", 0.931, 0.4704, 0.7948], ["O", 0.0764, 0.0332, 0.7777], ["O", 0.7935, 0.8464, 0.6141], ["O", 0.5723, 0.5216, 0.5795], ["La", 0.9979, 0.7246, 0.4934], ["La", 0.6427, 0.6298, 0.5114], ["N", 0.8387, 0.6694, 0.5498], ["La", 0.0258, 0.4978, 0.6796], ["La", 0.751, 0.2569, 0.9296], ["N", 0.1647, 0.2932, 0.7794], ["N", 0.8845, 0.8562, 0.885], ["O", 0.3793, 0.878, 0.4375], ["N", 0.2267, 0.9004, 0.5619]]}, "structure_after_r2scan": {"lattice_angstrom": [[10.88, 0.0, 0.0], [0.0, 10.88, 0.0], [0.0, 0.0, 32.447]], "sites_fractional": [["Si", 0.0316, 0.0218, 0.4188], ["Si", 0.2366, 0.2332, 0.4251], ["Si", 0.9848, 0.4756, 0.4173], ["Si", 0.2693, 0.7784, 0.4188], ["Si", 0.489, 0.9732, 0.421], ["Si", 0.7707, 0.2799, 0.4153], ["Si", 0.536, 0.5119, 0.4174], ["Si", 0.7364, 0.7321, 0.4141], ["Si", 0.1296, 0.3668, 0.3785], ["Si", 0.3806, 0.1264, 0.3824], ["Si", 0.1325, 0.8818, 0.3754], ["Si", 0.3759, 0.621, 0.381], ["Si", 0.6321, 0.3789, 0.3719], ["Si", 0.8785, 0.1248, 0.3794], ["Si", 0.6262, 0.8754, 0.3754], ["Si", 0.8825, 0.6232, 0.3761], ["Si", 0.0008, 0.2497, 0.3355], ["Si", 0.2582, 0.0076, 0.3353], ["Si", 0.0039, 0.7537, 0.3354], ["Si", 0.2503, 0.499, 0.337], ["Si", 0.499, 0.2483, 0.3361], ["Si", 0.7525, 0.0026, 0.3357], ["Si", 0.4978, 0.7465, 0.3357], ["Si", 0.756, 0.5054, 0.3327], ["Si", 0.125, 0.125, 0.2934], ["Si", 0.375, 0.375, 0.2934], ["Si", 0.125, 0.625, 0.2934], ["Si", 0.375, 0.875, 0.2934], ["Si", 0.625, 0.125, 0.2934], ["Si", 0.875, 0.375, 0.2934], ["Si", 0.625, 0.625, 0.2934], ["Si", 0.875, 0.875, 0.2934], ["Si", 0.0, 0.0, 0.2515], ["Si", 0.25, 0.25, 0.2515], ["Si", 0.0, 0.5, 0.2515], ["Si", 0.25, 0.75, 0.2515], ["Si", 0.5, 0.0, 0.2515], ["Si", 0.75, 0.25, 0.2515], ["Si", 0.5, 0.5, 0.2515], ["Si", 0.75, 0.75, 0.2515], ["Si", 0.125, 0.375, 0.2096], ["Si", 0.375, 0.125, 0.2096], ["Si", 0.125, 0.875, 0.2096], ["Si", 0.375, 0.625, 0.2096], ["Si", 0.625, 0.375, 0.2096], ["Si", 0.875, 0.125, 0.2096], ["Si", 0.625, 0.875, 0.2096], ["Si", 0.875, 0.625, 0.2096], ["Si", 0.0, 0.25, 0.1677], ["Si", 0.25, 0.0, 0.1677], ["Si", 0.0, 0.75, 0.1677], ["Si", 0.25, 0.5, 0.1677], ["Si", 0.5, 0.25, 0.1677], ["Si", 0.75, 0.0, 0.1677], ["Si", 0.5, 0.75, 0.1677], ["Si", 0.75, 0.5, 0.1677], ["Si", 0.125, 0.125, 0.1257], ["Si", 0.375, 0.375, 0.1257], ["Si", 0.125, 0.625, 0.1257], ["Si", 0.375, 0.875, 0.1257], ["Si", 0.625, 0.125, 0.1257], ["Si", 0.875, 0.375, 0.1257], ["Si", 0.625, 0.625, 0.1257], ["Si", 0.875, 0.875, 0.1257], ["Si", 0.9981, 0.0039, 0.0842], ["Si", 0.2452, 0.2486, 0.082], ["Si", 0.9972, 0.501, 0.0811], ["Si", 0.2459, 0.7525, 0.0848], ["Si", 0.4983, 0.0018, 0.0836], ["Si", 0.744, 0.2535, 0.0845], ["Si", 0.5003, 0.5007, 0.0857], ["Si", 0.7542, 0.7455, 0.0825], ["Si", 0.112, 0.3656, 0.0384], ["Si", 0.3734, 0.1222, 0.04], ["Si", 0.119, 0.874, 0.0431], ["Si", 0.366, 0.6148, 0.0451], ["Si", 0.6216, 0.3818, 0.0426], ["Si", 0.8623, 0.1224, 0.0439], ["Si", 0.6358, 0.882, 0.0428], ["Si", 0.8752, 0.6253, 0.0356], ["Si", 0.9489, 0.2612, 0.9984], ["Si", 0.2645, 0.9698, 0.0007], ["Si", 0.9864, 0.7776, 0.9962], ["Si", 0.2647, 0.4741, 0.0015], ["Si", 0.4804, 0.2761, 0.002], ["Si", 0.7687, 0.9898, 0.9948], ["Si", 0.4733, 0.7739, 0.017], ["Si", 0.7527, 0.4844, 0.996], ["Si", 0.3125, 0.2835, 0.6751], ["La", 0.4255, 0.936, 0.5317], ["O", 0.5539, 0.9979, 0.4653], ["N", 0.1673, 0.342, 0.6689], ["La", 0.0511, 0.4157, 0.925], ["La", 0.2686, 0.017, 0.6268], ["O", 0.3144, 0.1381, 0.5294], ["N", 0.3577, 0.8382, 0.6618], ["N", 0.3083, 0.1495, 0.703], ["O", 0.1331, 0.6072, 0.534], ["N", 0.2201, 0.6148, 0.7542], ["La", 0.1741, 0.7023, 0.5954], ["O", 0.2036, 0.7366, 0.4608], ["La", 0.174, 0.4835, 0.8096], ["La", 0.5808, 0.069, 0.8294], ["N", 0.9018, 0.7208, 0.7954], ["O", 0.7126, 0.4111, 0.5155], ["O", 0.358, 0.2471, 0.6276], ["Si", 0.8641, 0.5914, 0.7698], ["N", 0.8751, 0.8803, 0.983], ["La", 0.7175, 0.1038, 0.7293], ["O", 0.4591, 0.5685, 0.9115], ["N", 0.8496, 0.3711, 0.9799], ["O", 0.3679, 0.3705, 0.9889], ["O", 0.1331, 0.1226, 0.4374], ["La", 0.3414, 0.6267, 0.6878], ["O", 0.5408, 0.8931, 0.8843], ["La", 0.717, 0.8099, 0.9242], ["La", 0.5441, 0.7398, 0.8297], ["La", 0.559, 0.8343, 0.6323], ["La", 0.1078, 0.0331, 0.5257], ["O", 0.9768, 0.9593, 0.4604], ["O", 0.2217, 0.5269, 0.9577], ["N", 0.5252, 0.45, 0.4645], ["O", 0.8757, 0.3776, 0.4305], ["N", 0.2865, 0.3042, 0.4676], ["O", 0.8907, 0.6215, 0.721], ["La", 0.1711, 0.3398, 0.5941], ["La", 0.4086, 0.9561, 0.7237], ["La", 0.0423, 0.8211, 0.7208], ["N", 0.7024, 0.0359, 0.9503], ["N", 0.483, 0.0085, 0.5932], ["O", 0.0709, 0.759, 0.9548], ["La", 0.7655, 0.9831, 0.487], ["Si", 0.2975, 0.7296, 0.7768], ["La", 0.375, 0.3497, 0.8926], ["N", 0.6087, 0.2862, 0.7622], ["N", 0.1193, 0.5738, 0.8769], ["O", 0.0703, 0.9806, 0.6678], ["O", 0.1639, 0.3044, 0.8835], ["Si", 0.7815, 0.2658, 0.6506], ["N", 0.7855, 0.1635, 0.8225], ["O", 0.6955, 0.2404, 0.4578], ["O", 0.8847, 0.3736, 0.8814], ["La", 0.5498, 0.2122, 0.5955], ["Si", 0.6136, 0.3404, 0.4868], ["N", 0.3461, 0.3919, 0.5443], ["O", 0.7109, 0.5633, 0.7691], ["La", 0.4723, 0.0315, 0.9347], ["O", 0.3099, 0.7445, 0.8279], ["N", 0.6461, 0.8983, 0.7928], ["O", 0.2338, 0.0056, 0.9535], ["O", 0.4403, 0.7359, 0.7584], ["Si", 0.6056, 0.5346, 0.9073], ["La", 0.3829, 0.2812, 0.7671], ["O", 0.4057, 0.3882, 0.6968], ["La", 0.9966, 0.2388, 0.8334], ["La", 0.8118, 0.4586, 0.5811], ["La", 0.267, 0.5308, 0.4862], ["La", 0.088, 0.1638, 0.7189], ["O", 0.8762, 0.1903, 0.6815], ["O", 0.4306, 0.6281, 0.5377], ["O", 0.5204, 0.2454, 0.5119], ["O", 0.0843, 0.1344, 0.587], ["O", 0.2371, 0.8617, 0.761], ["O", 0.3774, 0.4144, 0.8266], ["La", 0.2524, 0.6856, 0.908], ["La", 0.0137, 0.9774, 0.9252], ["O", 0.6049, 0.9457, 0.6933], ["Si", 0.3644, 0.2691, 0.5116], ["O", 0.5684, 0.6438, 0.6832], ["O", 0.9805, 0.1895, 0.955], ["O", 0.441, 0.1485, 0.8807], ["O", 0.6578, 0.8451, 0.5381], ["La", 0.8766, 0.9367, 0.8136], ["N", 0.6828, 0.6296, 0.8759], ["N", 0.7846, 0.2236, 0.6011], ["O", 0.3791, 0.8628, 0.9906], ["O", 0.8474, 0.9223, 0.7271], ["O", 0.3312, 0.5493, 0.6085], ["O", 0.0423, 0.5334, 0.4584], ["O", 0.1175, 0.6724, 0.6654], ["O", 0.783, 0.776, 0.4598], ["La", 0.9152, 0.0329, 0.6192], ["O", 0.6268, 0.6339, 0.4276], ["O", 0.0516, 0.0396, 0.8599], ["O", 0.6107, 0.3902, 0.8911], ["N", 0.9, 0.9187, 0.5419], ["O", 0.5338, 0.2364, 0.9576], ["O", 0.6777, 0.542, 0.9551], ["La", 0.2148, 0.0106, 0.8147], ["O", 0.0127, 0.4776, 0.6058], ["La", 0.6934, 0.7756, 0.732], ["La", 0.621, 0.4439, 0.7049], ["La", 0.9082, 0.6359, 0.8613], ["Si", 0.796, 0.8144, 0.5623], ["O", 0.6433, 0.2397, 0.6699], ["La", 0.7045, 0.38, 0.8171], ["Si", 0.4236, 0.5085, 0.5705], ["O", 0.8005, 0.4159, 0.6579], ["O", 0.402, 0.0743, 0.7884], ["O", 0.9203, 0.4672, 0.7922], ["O", 0.0493, 0.0101, 0.7714], ["O", 0.7815, 0.8468, 0.6116], ["O", 0.5635, 0.4737, 0.5842], ["La", 0.9942, 0.7187, 0.4964], ["La", 0.6361, 0.6288, 0.5087], ["N", 0.8226, 0.6642, 0.5481], ["La", 0.0137, 0.4934, 0.6774], ["La", 0.7486, 0.2476, 0.9239], ["N", 0.156, 0.264, 0.7827], ["N", 0.8769, 0.8438, 0.8844], ["O", 0.3784, 0.8749, 0.4336], ["N", 0.2231, 0.8951, 0.5606]]}, "definitions": "The barrier for holes is the channel's valence edge less the insulator's, and that for electrons is the insulator's conduction edge less the channel's. By our own rule, the glass's valence edge passes over one filled level for every 20 anions, which in oxides usually puts it 0.2 to 0.7 eV under the highest, and with nitrogen can put it further. Its conduction edge passes over up to as many empty levels that are spread over fewer than ten atoms.", "notes_on_the_results": {"why_null": "Most of this design's stacks have no gap, so charge can cross their interfaces and pin the line-up. The mean barriers are left null, as are those of each stack with no gap."}, "run_times": ["r²SCAN and HSE06 on the channel's crystal in our DFT code (8 atoms): 26 s on 16 vCPUs (Intel Xeon).", "melt, quench and vibrations of the glass with PET-MAD, 6 runs (98 atoms): 1,778 to 2,466 s each on 4 vCPUs (AMD EPYC).", "r²SCAN relaxation of the glass in our DFT code, 6 runs (98 atoms): 191 to 949 s each on 16 vCPUs (AMD EPYC, Intel Xeon).", "levels of the glass in our DFT code, once with HSE06 and twice with dielectric-dependent PBE0, 6 runs (98 atoms): 305 to 619 s each on 16 vCPUs (AMD EPYC, Intel Xeon).", "melt and quench of the insulator on the channel with PET-MAD, 10 runs (212 atoms): 501 to 1,401 s each on 16 vCPUs (AMD EPYC, Intel Xeon).", "r²SCAN relaxation of the stack in our DFT code, 10 runs (212 atoms): 204 to 372 s each on 16 vCPUs (AMD EPYC, Intel Xeon)."]}